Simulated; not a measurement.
{"formula": "InGaSeS", "space_group": "P3m1", "property": "spin–orbit splittings at the band edges", "method": {"name": "r²SCAN with spin–orbit coupling", "program": "dft", "known_error": "In our tests on 11 semiconductors with no atom heavier than tellurium, r²SCAN's split-off energies were typically 5% under the measured ones (in Carrier and Wei, arXiv:cond-mat/0403409), while its gaps are usually too narrow, and its spin splittings have had only one test against measurement (Sakano et al., arXiv:1205.3005)."}, "notes": ["The bands, and so the gap, were made self-consistent with spin–orbit coupling, with no atom moved.", "Coordinates of k are in the reciprocal axes of the conventional cell."], "caution": "Some of these results are doubtful; see the notes after them.", "structure": {"cell": {"a": 3.798, "c": 8.113}, "sites": [["In", "1a", 0, 0, 0], ["Ga", "1a", 0, 0, 0.322], ["Se", "1b", "1/3", "2/3", 0.8289], ["S", "1c", "2/3", "1/3", 0.4424]], "relaxed_in": "r²SCAN+rVV10", "starting_structure": "a calculated one from the Alexandria database"}, "values": {"r²SCAN_gap_without_the_coupling_eV": 0.99, "r²SCAN_gap_with_the_coupling_eV": 0.96, "valence_top_at": "near k = (0.03, 0.01, 0.5)", "conduction_bottom_at": "A", "valence_spin_splitting_meV": 29, "valence_spin_splitting_coefficient_α_eV_Å": 0.27, "conduction_spin_splitting_meV": 0, "conduction_spin_splitting_coefficient_α_eV_Å": 0.22}, "ground_state": {"method": "r²SCAN+rVV10", "program": "dft", "energy_above_hull_meV_per_atom": 78, "magnetic_order": "none"}, "notes_on_the_results": {"notes": ["Without the coupling, the valence edge at A has three levels within 555 meV. With it, the second pair of levels there lies 434 meV lower than the first, and the third 759 meV lower. The closest fit to one threefold level has a split-off energy of 396 meV. That doesn't count as a value, since levels so far apart may be unrelated, and fit by chance.", "Without the coupling, the conduction edge isn't a threefold level that lies clear of the other bands, so it gets no split-off energy.", "Spins at the valence edge: the band's two branches lie 29 meV apart. The edge lies 0.070 Å⁻¹ from A, where time reversal makes them meet, and 12 meV higher than the band there. Near A they part by 2αk, with a linear coefficient α of 0.27 eV Å across [0 0 1] and next to nothing along it. The spins circle round the point at right angles to k, in Rashba's pattern. Their component along any one axis makes up at most 50% of their squared length, with each direction of k weighted by its splitting squared. Rashba's pattern makes up 100% of the spins' squared length, with the same weights.", "Spins at the conduction edge: the band's two branches lie within 1 meV of each other. Near A they part by 2αk, with a linear coefficient α of 0.22 eV Å across [0 0 1] and next to nothing along it. The spins circle round the point at right angles to k, in Rashba's pattern. Their component along any one axis makes up at most 50% of their squared length, with each direction of k weighted by its splitting squared. Rashba's pattern makes up 100% of the spins' squared length, with the same weights.", "The remaining notes are on the crystal's structure and ground state.", "At its size, the gap in r²SCAN+rVV10 is typically 20 to 40% too narrow, by our tests, and can be under half the real one."]}, "run_times": {"this_property": ["r²SCAN single point, 2 runs (4 atoms): 6 s (108 k-points) and 8 s (450 k-points) on 4 vCPUs (AMD EPYC).", "r²SCAN single point with band energies, 3 runs (4 atoms, 243 k-points): from 7 s (bands at 21 k-points) to 11 s (bands at 139 k-points) on 4 vCPUs (AMD EPYC), summing to 25 s.", "r²SCAN+SOC single point with band energies (4 atoms, 196 k-points, with a search for the band edges over many further k-points): 8 s on 16 vCPUs (AMD EPYC).", "Together these used 4.7 vCPU-minutes."]}}